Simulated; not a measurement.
{"formula": "Rb2Y2Se3S", "space_group": "P3m1", "property": "effective masses", "method": {"name": "r²SCAN+rVV10 without spin–orbit coupling or phonons, as the bare bands' conductivity masses, averaged over each edge's carriers at 300 K", "program": "The DFT code and BoltzTraP2 26.3.1", "known_error": "In our tests against HSE06 with spin–orbit coupling, r²SCAN's mean masses were 8% off for the electrons of 12 semiconductors and 13% off for the holes of nine, which were mostly too light."}, "notes": ["A carrier's mass is the harmonic mean over directions.", "The distance to the next band is the least at one k-point, among the states within 0.1 eV of the edge.", "Spin–orbit coupling splits a degenerate valence top, and can make the holes' density-of-states mass lighter.", "Values are capped at 50 mₑ. A heavier mass is only rough, and the interpolation's noise can make it far too light.", "The remaining notes are on the crystal's structure and ground state.", "The gap in r²SCAN+rVV10 is typically 20 to 30% too narrow, by our tests."], "values": {"electron_mass_mₑ": 0.57, "electron_masses_by_direction_mₑ": {"in the ab plane": 0.52, "along c": 0.69}, "electron_density_of_states_mass_mₑ": 1.4, "effective_density_of_conduction_states_at_300_K_per_cm3": 4e+19, "conduction_bottom_at": "M", "distance_to_the_next_conduction_band_eV": 0.21, "hole_mass_mₑ": 0.87, "hole_masses_by_direction_mₑ": {"in the ab plane": 0.58, "along c": "over 50"}, "hole_density_of_states_mass_mₑ": 2.1, "effective_density_of_valence_states_at_300_K_per_cm3": 7.8e+19, "valence_top_at": "Γ", "distance_to_the_next_valence_band_eV": 0.0}, "structure": {"cell": {"a": 4.154, "c": 15.68}, "sites": [["Rb", "1a", 0, 0, 0], ["Rb", "1b", "1/3", "2/3", 0.4925], ["Y", "1c", "2/3", "1/3", 0.2385], ["Y", "1c", "2/3", "1/3", 0.7463], ["Se", "1a", 0, 0, 0.3399], ["Se", "1a", 0, 0, 0.6457], ["Se", "1b", "1/3", "2/3", 0.8473], ["S", "1b", "1/3", "2/3", 0.1477]], "relaxed_in": "r²SCAN+rVV10", "starting_structure": "a calculated one from the Open Quantum Materials Database"}, "ground_state": {"method": "r²SCAN+rVV10", "program": "dft", "energy_above_hull_meV_per_atom": 6, "magnetic_order": "none"}, "notes_on_the_results": {"notes": ["Holes, whose edge lies at Γ: 0.58 mₑ in the ab plane and over 9100 along c, with a harmonic mean of 0.87. Their density-of-states mass, with all bands and valleys, is 2.12 mₑ. Two bands meet at the edge, to within 5 meV."]}, "run_times": {"this_property": ["r²SCAN+rVV10 single point with band energies, 3 runs (8 atoms, 72 k-points): from 6 s (bands at 1 k-point) to 11 s (bands at 36 k-points) on 4 vCPUs (AMD EPYC), summing to 27 s.", "r²SCAN+rVV10 single point with band energies, 4 runs (8 atoms, 72 k-points): from 5 s (bands at 148 k-points) to 22 s (bands at 320 k-points) on 16 vCPUs, summing to 54 s.", "BoltzTraP2, band interpolation and Boltzmann transport (8 atoms, 7 bands, 422 irreducible k-points): 30 s on 4 vCPUs (Intel Xeon).", "Together these used 18 vCPU-minutes."]}}